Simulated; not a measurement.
{"formula": "MgPtSn", "space_group": "Pnma", "property": "plasma frequency and Fermi velocity", "method": {"name": "r²SCAN", "program": "The DFT code and BoltzTraP2 26.3.1", "known_error": "In our tests on 28 metals, its plasma frequencies missed the measured ones by 13% in the median and were mostly too high, most of all in the magnets Fe and FeSn, at 1.7 and 2.6 times the measured."}, "notes": ["BoltzTraP2 interpolated the bands from 396 irreducible k-points. The sums over the Fermi surface are at 300 K, without spin–orbit coupling. The plasma frequency is Drude's, unscreened. All electrons are taken to have one mean free path λ, which isn't calculated. Correlations that make electrons heavier are left out."], "caution": "The crystal's structure or ground state is in some doubt; see the notes after the results.", "values": {"plasma_frequency_eV": 4.46, "rms_fermi_velocity_1e5_m_per_s": 7.69, "resistivity_times_mean_free_path_1e-16_ohm_m2": 20.3, "lowest_plasma_frequency_eV": 3.71, "highest_plasma_frequency_eV": 5.17, "resistivity_times_mean_free_path_along_best_axis_1e-16_ohm_m2": 15.1, "resistivity_times_mean_free_path_along_worst_axis_1e-16_ohm_m2": 27.5}, "structure": {"cell": {"a": 6.742, "b": 4.039, "c": 8.621}, "sites": [["Mg", "4c", -0.0197, 0.25, 0.1778], ["Pt", "4c", 0.2206, 0.25, 0.6486], ["Sn", "4c", 0.3283, 0.25, 0.9451]], "relaxed_in": "r²SCAN", "starting_structure": "a guess, made by putting other elements into a known structure and scaling its cell"}, "ground_state": {"method": "r²SCAN", "program": "dft", "energy_above_hull_meV_per_atom": 92, "magnetic_order": "none"}, "notes_on_the_results": {"notes": ["The plasma frequency is 5.17 eV along b, 4.39 along a and 3.71 along c, with a root mean square of 4.46. On their own k-mesh, these sums have 0.25 states per eV and atom at the Fermi level.", "The resistivity times λ is 15.1 × 10⁻¹⁶ Ω m² along b, 22.2 along a and 27.5 along c, with a harmonic mean of 20.3.", "The remaining notes are on the crystal's structure and ground state.", "The crystal's relaxation moved far from the starting structure.", "The crystal lies 92 meV per atom above another structure of this formula, one from OQMD in space group F-43m."]}, "run_times": {"this_property": ["r²SCAN single point with band energies, 5 runs (12 atoms, 200 k-points): from 9 s (bands at 69 k-points) to 35 s (bands at 320 k-points) on 16 vCPUs, summing to 1.8 min.", "BoltzTraP2, band interpolation and Boltzmann transport, 3 runs (12 atoms, 7 bands): from 6 s (168 irreducible k-points) to 8 s (396 irreducible k-points) on 4 vCPUs (AMD EPYC), summing to 21 s.", "Together these used 31 vCPU-minutes."]}}